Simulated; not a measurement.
{"formula": "Sr2IrSi", "space_group": "Amm2", "property": "optical response and colour of a metal", "method": {"name": "r²SCAN", "program": "dft", "known_error": "In our tests on 21 metals, its reflectance near 633 nm missed the measured one by 4 percentage points in the median, but by 19 to 28 in copper, TiN and AuAl₂, and in an earlier test by 38 in VN."}, "notes": ["The spectrum is that of independent particles, without local fields or spin–orbit coupling. The free electrons' damping isn't calculated, but taken as 0.1 eV. The transitions between bands are smeared by 0.1 eV, and their lifetimes, which would smooth peaks and dips, are left out.", "A reflectance is a flat surface's at normal incidence, and the colour is that of its mirror reflection in daylight. They and ε are means over polarisations. The film is free-standing and has that mean ε, and the sunlight is AM1.5G. The sphere is far smaller than the wavelength, and a value for a range is a mean over photon energy. The dip is the lowest clear local minimum from 390 to 750 nm, and its place is only rough.", "The lowest plasmon is taken as the first energy at which ε₁ rises through zero with an ε₂ under 2, or under 5 if that zero is sharp. The strongest peak of energy loss can lie far higher."], "caution": "The crystal's structure or ground state is in some doubt; see the notes after the results.", "values": {"unscreened_plasma_energy_of_free_electrons_eV": 3.57, "least_unscreened_plasma_energy_over_polarisations_eV": 1.68, "polarisation_of_plasmon_and_onset": "along a", "lowest_plasmon_eV": 7.08, "interband_onset_eV": null, "reflectance_percent": {"450 nm": 50, "550 nm": 46, "633 nm": 50, "650 nm": 50}, "permittivity_at_633_nm": {"ε1": -1.9, "ε2": 15}, "dip_in_reflectance": {"wavelength_nm": 520, "reflectance_percent": 45}, "interband_ε2": {"0.5 eV": 19, "0.75 eV": 22, "1 eV": 19, "1.25 eV": 14, "1.5 eV": 16, "2 eV": 14, "3 eV": 8.3, "5 eV": 4.0}, "plasmonic_quality_−ε1/ε2_at_633_nm": 0.13, "colour_CIELAB": {"L*": 75, "a*": 5, "b*": -2, "C*": 5}, "sunlight_absorbed_by_an_opaque_piece_percent": 50, "daylight_through_a_10_nm_film_percent": 40, "width_of_hyperbolic_range_eV": 0.1, "absorption_of_a_small_sphere_in_water_um2_per_um3": {"400 to 700 nm": 18, "700 to 1350 nm": 5.4}, "mean_interband_ε2_from_800_to_2500_nm": 18}, "structure": {"cell": {"a": 4.226, "b": 4.835, "c": 10.839}, "sites": [["Sr", "2a", 0, 0, 0], ["Sr", "2b", 0.5, 0, 0.2903], ["Ir", "2a", 0, 0, 0.6906], ["Si", "2b", 0.5, 0, 0.6011]], "relaxed_in": "r²SCAN", "starting_structure": "a calculated one from the Open Quantum Materials Database"}, "ground_state": {"method": "r²SCAN", "program": "dft", "energy_above_hull_meV_per_atom": 57, "magnetic_order": "none"}, "notes_on_the_results": {"notes": ["The free electrons' plasma energy is 3.57 eV (5.7 along a, 1.8 along b and 1.7 along c). The plasmon is given for light polarised along a, where the crystal conducts best. That polarisation's ε₁ first rises through zero at 6.32 eV, but with an ε₂ of 2.4 that is too damped to count as a plasmon. With such a loss a zero counts only if its width is under a fifth of its energy, and this one's width is 1.93 eV. The lowest zero that is sharp, or has little loss, is the plasmon at 7.08 eV. By axis, the lowest plasmons are: 7.08 eV (a zero at 6.32 eV is too damped) along a, none under 8 eV (a zero at 0.36 eV is too damped) along b and 7.59 eV (a zero at 0.35 eV is too damped) along c.", "Up to 8 eV, the mean ε₂ of the transitions between bands has local peaks of 22 at 0.7 eV, 17 at 1.6 eV and 5.4 at 5.4 eV. For light polarised along a, the ε₂ of the transitions between bands is already over 1 at 0.3 eV, the lowest energy that is looked at, so no onset is given. A clear window, in which it stays under 1 just above the plasmon, is looked for only where the plasmon lies under 5 eV.", "At 633 nm, by axis, ε is −15 + 19i along a, 5.3 + 10i along b and 3.6 + 14i along c. Depending on the polarisation, it reflects 70% along a, 37% along b and 44% along c, a contrast of 34 points by the unrounded values.", "The absorption of a small sphere of it in water has no strong, clear peak between 0.5 and 5 eV, but rises to 72 μm² per μm³ by 5 eV. The sphere's plasmon needs ε₁ near −3.5 and a small ε₂.", "From 0.44 eV to 0.54 eV the crystal is hyperbolic: ε₁ is negative for one polarisation and positive for another, and in both larger in size than ε₂. The loss matters least at 0.48 eV, where ε is −88 + 71i along a, 9.4 + 11i along b and 9.0 + 7.0i along c. Its lower end is set by the positive ε₁, and just beyond it ε is 6.6 + 7.0i along c. Its upper end is set by the negative ε₁, and just beyond it ε is −66 + 66i along a.", "The remaining notes are on the crystal's structure and ground state.", "Another structure of this formula, one from Alexandria in space group R3m, lies 52 meV per atom below the crystal."]}, "run_times": {"this_property": ["r²SCAN single point with independent-particle optics (4 atoms, 576 k-points, 288-point k-mesh for the optics, 67 bands, k·p interpolation between the k-points): 1.9 min on 4 vCPUs (Intel Xeon)."]}}